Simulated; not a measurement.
{"series": "on several surfaces: first AlCl₃ monomer binds at X–H and loses Cl as HCl; and in this step N₂H₄ replaces the grafted group's Cl with NHNH₂, releasing HCl", "what_changes": "the surface", "about": "These values are gathered from the members' own records, and the series may have further members that aren't given here. A pair of members is compared in the methods that have both. The methods disagree on it if two put it in opposite orders, each by more than any stated margin, and it's otherwise too close to tell if one is within that margin. Signs are counted likewise. A percentage is null where the mean size is within the margin. Agreement between methods doesn't show that they're right.", "quantities": [{"quantity": "the largest rise on the whole way from the reactants to the products, any desorption included, in eV", "methods_and_checks": [{"for": ["α-cristobalite SiO₂(101) with 4.9 single silanols per nm²"], "about": "Plane-wave PAW DFT on slabs in VASP 6.6.1, with no zero-point terms. A learned potential proposed the structures, r²SCAN+rVV10 converged them, and any other method is a single point on those. This sort of step missed our check against measurements. Against 4 measured apparent activation energies, of silanes with silica's OH and of water with Al–CH₃, with zero-point terms added, r²SCAN+rVV10 was off by 0.27 eV on average (31% of their mean size), and too low in 2. On the same structures the error was 0.26 eV (30%) in HSE06-D3(BJ), 0.28 eV (33%) in rev-vdW-DF2, 0.48 eV (56%) in RPBE. Of 5 differences over 0.3 eV between those cases, r²SCAN+rVV10 had the right sign in 3, and was off by 0.45 eV (55%) on average. One reference was measured in supercritical CO₂, and one is our slope through two measured rates. No barrier of a metal precursor, or on a nitride, was checked. As a rough test of energies, one molecule's ligand exchanges in r²SCAN+rVV10 released this share of a whole cycle's measured heat, which includes the film's condensation: 72% for Al₂O₃. These checks, and any counts of repeated searches, are from calculations in our DFT code, another code. On our DFT code's structures for 81 cases, VASP's barriers and energies differed from that code's by a mean 0.016 eV in r²SCAN+rVV10 (1.4% of their mean size), by 0.009 eV or less in HSE06-D3(BJ) and RPBE (under 1%), and by 0.031 eV in rev-vdW-DF2 (3%). In the 38 quickest of 64 cases that were repeated whole, r²SCAN+rVV10's values differed by a median 0.013 eV (1%). But three of those searches ended with another path or site, and had values up to fourfold, or 1.5 eV, apart. RPBE has no dispersion term, so can put a state that dispersion binds, as it does a large adsorbed molecule, far too high. The methods' agreement is therefore also counted without it. A value “on a cluster” is a hybrid's on the slab, corrected to the named method on a cluster that is cut from it, and so isn't independent of that hybrid's."}, {"for": ["β-Si₃N₄(0001) with 6.0 NH₂ and 6.0 NH per nm²"], "about": "Plane-wave PAW DFT on slabs in VASP 6.6.1, with no zero-point terms. A learned potential proposed the structures, r²SCAN+rVV10 converged them, and any other method is a single point on those. This sort of step missed our check against measurements. Against 4 measured apparent activation energies, of silanes with silica's OH and of water with Al–CH₃, with zero-point terms added, r²SCAN+rVV10 was off by 0.27 eV on average (31% of their mean size), and too low in 2. On the same structures the error was 0.26 eV (30%) in HSE06-D3(BJ), 0.28 eV (33%) in rev-vdW-DF2, 0.48 eV (56%) in RPBE. Of 5 differences over 0.3 eV between those cases, r²SCAN+rVV10 had the right sign in 3, and was off by 0.45 eV (55%) on average. One reference was measured in supercritical CO₂, and one is our slope through two measured rates. No barrier of a metal precursor, or on a nitride, was checked. As a rough test of energies, one molecule's ligand exchanges in r²SCAN+rVV10 released this share of a whole cycle's measured heat, which includes the film's condensation: 72% for Al₂O₃. These checks, and any counts of repeated searches, are from calculations in our DFT code, another code. On our DFT code's structures for 81 cases, VASP's barriers and energies differed from that code's by a mean 0.016 eV in r²SCAN+rVV10 (1.4% of their mean size), by 0.009 eV or less in HSE06-D3(BJ) and RPBE (under 1%), and by 0.031 eV in rev-vdW-DF2 (3%). In the 38 quickest of 64 cases that were repeated whole, r²SCAN+rVV10's values differed by a median 0.013 eV (1%). But three of those searches ended with another path or site, and had values up to fourfold, or 1.5 eV, apart. RPBE has no dispersion term, so can put a state that dispersion binds, as it does a large adsorbed molecule, far too high. The methods' agreement is therefore also counted without it."}], "members": [{"member": "α-cristobalite SiO₂(101) with 4.9 single silanols per nm²", "r²SCAN+rVV10": 1.88, "CCSD(T) on a cluster": 1.84, "HSE06-D3(BJ)": 1.95, "rev-vdW-DF2": 1.74, "RPBE": 1.68, "ωB97M-V on a cluster": 1.85}, {"member": "β-Si₃N₄(0001) with 6.0 NH₂ and 6.0 NH per nm²", "note": "Its own record lists a doubt. Its largest rise ends at a product far above its lowest.", "r²SCAN+rVV10": 1.9, "HSE06-D3(BJ)": 1.9, "rev-vdW-DF2": 1.79, "RPBE": 1.35}], "agreement": {"margin": 0.03, "all methods but CCSD(T) on a cluster and RPBE and ωB97M-V on a cluster": {"on_each_member's_sign": {"agree": 2, "disagree": 0}, "on_each_pair's_order": {"agree": 0, "disagree": 1}}, "all methods": {"on_each_member's_sign": {"agree": 2, "disagree": 0}, "on_each_pair's_order": {"agree": 0, "disagree": 1}}, "HSE06-D3(BJ) against r²SCAN+rVV10": {"on_each_member's_sign": {"agree": 2, "disagree": 0}, "on_each_pair's_order": {"agree": 0, "disagree": 0, "too_close_to_tell": 1}, "mean_difference": 0.035, "mean_absolute_difference_as_percent_of_the_mean_size": 1.9, "mean_absolute_difference_in_changes_between_members_as_percent_of_their_mean_size": null}, "rev-vdW-DF2 against r²SCAN+rVV10": {"on_each_member's_sign": {"agree": 2, "disagree": 0}, "on_each_pair's_order": {"agree": 0, "disagree": 0, "too_close_to_tell": 1}, "mean_difference": -0.125, "mean_absolute_difference_as_percent_of_the_mean_size": 6.6, "mean_absolute_difference_in_changes_between_members_as_percent_of_their_mean_size": null}, "RPBE against r²SCAN+rVV10": {"on_each_member's_sign": {"agree": 2, "disagree": 0}, "on_each_pair's_order": {"agree": 0, "disagree": 0, "too_close_to_tell": 1}, "mean_difference": -0.375, "mean_absolute_difference_as_percent_of_the_mean_size": 19.8, "mean_absolute_difference_in_changes_between_members_as_percent_of_their_mean_size": null}}}, {"quantity": "the adsorption energy, in eV", "methods_and_checks": [{"for": ["α-cristobalite SiO₂(101) with 4.9 single silanols per nm²"], "about": "Plane-wave PAW DFT on slabs in VASP 6.6.1, with no zero-point terms. A learned potential proposed the structures, r²SCAN+rVV10 converged them, and any other method is a single point on those. This sort of step missed our check against measurements. Against 4 measured apparent activation energies, of silanes with silica's OH and of water with Al–CH₃, with zero-point terms added, r²SCAN+rVV10 was off by 0.27 eV on average (31% of their mean size), and too low in 2. On the same structures the error was 0.26 eV (30%) in HSE06-D3(BJ), 0.28 eV (33%) in rev-vdW-DF2, 0.48 eV (56%) in RPBE. Of 5 differences over 0.3 eV between those cases, r²SCAN+rVV10 had the right sign in 3, and was off by 0.45 eV (55%) on average. One reference was measured in supercritical CO₂, and one is our slope through two measured rates. No barrier of a metal precursor, or on a nitride, was checked. As a rough test of energies, one molecule's ligand exchanges in r²SCAN+rVV10 released this share of a whole cycle's measured heat, which includes the film's condensation: 72% for Al₂O₃. These checks, and any counts of repeated searches, are from calculations in our DFT code, another code. On our DFT code's structures for 81 cases, VASP's barriers and energies differed from that code's by a mean 0.016 eV in r²SCAN+rVV10 (1.4% of their mean size), by 0.009 eV or less in HSE06-D3(BJ) and RPBE (under 1%), and by 0.031 eV in rev-vdW-DF2 (3%). In the 38 quickest of 64 cases that were repeated whole, r²SCAN+rVV10's values differed by a median 0.013 eV (1%). But three of those searches ended with another path or site, and had values up to fourfold, or 1.5 eV, apart. RPBE has no dispersion term, so can put a state that dispersion binds, as it does a large adsorbed molecule, far too high. The methods' agreement is therefore also counted without it. A value “on a cluster” is a hybrid's on the slab, corrected to the named method on a cluster that is cut from it, and so isn't independent of that hybrid's."}, {"for": ["β-Si₃N₄(0001) with 6.0 NH₂ and 6.0 NH per nm²"], "about": "Plane-wave PAW DFT on slabs in VASP 6.6.1, with no zero-point terms. A learned potential proposed the structures, r²SCAN+rVV10 converged them, and any other method is a single point on those. This sort of step missed our check against measurements. Against 4 measured apparent activation energies, of silanes with silica's OH and of water with Al–CH₃, with zero-point terms added, r²SCAN+rVV10 was off by 0.27 eV on average (31% of their mean size), and too low in 2. On the same structures the error was 0.26 eV (30%) in HSE06-D3(BJ), 0.28 eV (33%) in rev-vdW-DF2, 0.48 eV (56%) in RPBE. Of 5 differences over 0.3 eV between those cases, r²SCAN+rVV10 had the right sign in 3, and was off by 0.45 eV (55%) on average. One reference was measured in supercritical CO₂, and one is our slope through two measured rates. No barrier of a metal precursor, or on a nitride, was checked. As a rough test of energies, one molecule's ligand exchanges in r²SCAN+rVV10 released this share of a whole cycle's measured heat, which includes the film's condensation: 72% for Al₂O₃. These checks, and any counts of repeated searches, are from calculations in our DFT code, another code. On our DFT code's structures for 81 cases, VASP's barriers and energies differed from that code's by a mean 0.016 eV in r²SCAN+rVV10 (1.4% of their mean size), by 0.009 eV or less in HSE06-D3(BJ) and RPBE (under 1%), and by 0.031 eV in rev-vdW-DF2 (3%). In the 38 quickest of 64 cases that were repeated whole, r²SCAN+rVV10's values differed by a median 0.013 eV (1%). But three of those searches ended with another path or site, and had values up to fourfold, or 1.5 eV, apart. RPBE has no dispersion term, so can put a state that dispersion binds, as it does a large adsorbed molecule, far too high. The methods' agreement is therefore also counted without it."}], "members": [{"member": "α-cristobalite SiO₂(101) with 4.9 single silanols per nm²", "note": "In its adsorbed state a bond of the surface's own has already changed.", "r²SCAN+rVV10": -1.25, "CCSD(T) on a cluster": -1.21, "HSE06-D3(BJ)": -1.26, "rev-vdW-DF2": -1.18, "RPBE": -0.87, "ωB97M-V on a cluster": -1.2}, {"member": "β-Si₃N₄(0001) with 6.0 NH₂ and 6.0 NH per nm²", "note": "Its own record lists a doubt. Its largest rise ends at a product far above its lowest.", "r²SCAN+rVV10": -0.66, "HSE06-D3(BJ)": -0.64, "rev-vdW-DF2": -0.63, "RPBE": -0.18}], "agreement": {"margin": 0.03, "all methods but CCSD(T) on a cluster and RPBE and ωB97M-V on a cluster": {"on_each_member's_sign": {"agree": 2, "disagree": 0}, "on_each_pair's_order": {"agree": 1, "disagree": 0}}, "all methods": {"on_each_member's_sign": {"agree": 2, "disagree": 0}, "on_each_pair's_order": {"agree": 1, "disagree": 0}}, "HSE06-D3(BJ) against r²SCAN+rVV10": {"on_each_member's_sign": {"agree": 2, "disagree": 0}, "on_each_pair's_order": {"agree": 1, "disagree": 0}, "mean_difference": 0.005, "mean_absolute_difference_as_percent_of_the_mean_size": 1.6, "mean_absolute_difference_in_changes_between_members_as_percent_of_their_mean_size": 5.1}, "rev-vdW-DF2 against r²SCAN+rVV10": {"on_each_member's_sign": {"agree": 2, "disagree": 0}, "on_each_pair's_order": {"agree": 1, "disagree": 0}, "mean_difference": 0.05, "mean_absolute_difference_as_percent_of_the_mean_size": 5.2, "mean_absolute_difference_in_changes_between_members_as_percent_of_their_mean_size": 6.8}, "RPBE against r²SCAN+rVV10": {"on_each_member's_sign": {"agree": 2, "disagree": 0}, "on_each_pair's_order": {"agree": 1, "disagree": 0}, "mean_difference": 0.43, "mean_absolute_difference_as_percent_of_the_mean_size": 45.0, "mean_absolute_difference_in_changes_between_members_as_percent_of_their_mean_size": 16.9}}}, {"quantity": "the reaction energy, in eV", "methods_and_checks": [{"for": ["α-cristobalite SiO₂(101) with 4.9 single silanols per nm²"], "about": "Plane-wave PAW DFT on slabs in VASP 6.6.1, with no zero-point terms. A learned potential proposed the structures, r²SCAN+rVV10 converged them, and any other method is a single point on those. This sort of step missed our check against measurements. Against 4 measured apparent activation energies, of silanes with silica's OH and of water with Al–CH₃, with zero-point terms added, r²SCAN+rVV10 was off by 0.27 eV on average (31% of their mean size), and too low in 2. On the same structures the error was 0.26 eV (30%) in HSE06-D3(BJ), 0.28 eV (33%) in rev-vdW-DF2, 0.48 eV (56%) in RPBE. Of 5 differences over 0.3 eV between those cases, r²SCAN+rVV10 had the right sign in 3, and was off by 0.45 eV (55%) on average. One reference was measured in supercritical CO₂, and one is our slope through two measured rates. No barrier of a metal precursor, or on a nitride, was checked. As a rough test of energies, one molecule's ligand exchanges in r²SCAN+rVV10 released this share of a whole cycle's measured heat, which includes the film's condensation: 72% for Al₂O₃. These checks, and any counts of repeated searches, are from calculations in our DFT code, another code. On our DFT code's structures for 81 cases, VASP's barriers and energies differed from that code's by a mean 0.016 eV in r²SCAN+rVV10 (1.4% of their mean size), by 0.009 eV or less in HSE06-D3(BJ) and RPBE (under 1%), and by 0.031 eV in rev-vdW-DF2 (3%). In the 38 quickest of 64 cases that were repeated whole, r²SCAN+rVV10's values differed by a median 0.013 eV (1%). But three of those searches ended with another path or site, and had values up to fourfold, or 1.5 eV, apart. RPBE has no dispersion term, so can put a state that dispersion binds, as it does a large adsorbed molecule, far too high. The methods' agreement is therefore also counted without it. A value “on a cluster” is a hybrid's on the slab, corrected to the named method on a cluster that is cut from it, and so isn't independent of that hybrid's."}, {"for": ["β-Si₃N₄(0001) with 6.0 NH₂ and 6.0 NH per nm²"], "about": "Plane-wave PAW DFT on slabs in VASP 6.6.1, with no zero-point terms. A learned potential proposed the structures, r²SCAN+rVV10 converged them, and any other method is a single point on those. This sort of step missed our check against measurements. Against 4 measured apparent activation energies, of silanes with silica's OH and of water with Al–CH₃, with zero-point terms added, r²SCAN+rVV10 was off by 0.27 eV on average (31% of their mean size), and too low in 2. On the same structures the error was 0.26 eV (30%) in HSE06-D3(BJ), 0.28 eV (33%) in rev-vdW-DF2, 0.48 eV (56%) in RPBE. Of 5 differences over 0.3 eV between those cases, r²SCAN+rVV10 had the right sign in 3, and was off by 0.45 eV (55%) on average. One reference was measured in supercritical CO₂, and one is our slope through two measured rates. No barrier of a metal precursor, or on a nitride, was checked. As a rough test of energies, one molecule's ligand exchanges in r²SCAN+rVV10 released this share of a whole cycle's measured heat, which includes the film's condensation: 72% for Al₂O₃. These checks, and any counts of repeated searches, are from calculations in our DFT code, another code. On our DFT code's structures for 81 cases, VASP's barriers and energies differed from that code's by a mean 0.016 eV in r²SCAN+rVV10 (1.4% of their mean size), by 0.009 eV or less in HSE06-D3(BJ) and RPBE (under 1%), and by 0.031 eV in rev-vdW-DF2 (3%). In the 38 quickest of 64 cases that were repeated whole, r²SCAN+rVV10's values differed by a median 0.013 eV (1%). But three of those searches ended with another path or site, and had values up to fourfold, or 1.5 eV, apart. RPBE has no dispersion term, so can put a state that dispersion binds, as it does a large adsorbed molecule, far too high. The methods' agreement is therefore also counted without it."}], "members": [{"member": "α-cristobalite SiO₂(101) with 4.9 single silanols per nm²", "r²SCAN+rVV10": 0.55, "HSE06-D3(BJ)": 0.59, "rev-vdW-DF2": 0.47, "RPBE": 0.69}, {"member": "β-Si₃N₄(0001) with 6.0 NH₂ and 6.0 NH per nm²", "note": "Its own record lists a doubt. Its largest rise ends at a product far above its lowest.", "r²SCAN+rVV10": 0.58, "HSE06-D3(BJ)": 0.67, "rev-vdW-DF2": 0.56, "RPBE": 0.81}], "agreement": {"margin": 0.03, "all methods but RPBE": {"on_each_member's_sign": {"agree": 2, "disagree": 0}, "on_each_pair's_order": {"agree": 0, "disagree": 0, "too_close_to_tell": 1}}, "all methods": {"on_each_member's_sign": {"agree": 2, "disagree": 0}, "on_each_pair's_order": {"agree": 0, "disagree": 0, "too_close_to_tell": 1}}, "HSE06-D3(BJ) against r²SCAN+rVV10": {"on_each_member's_sign": {"agree": 2, "disagree": 0}, "on_each_pair's_order": {"agree": 0, "disagree": 0, "too_close_to_tell": 1}, "mean_difference": 0.065, "mean_absolute_difference_as_percent_of_the_mean_size": 11.5, "mean_absolute_difference_in_changes_between_members_as_percent_of_their_mean_size": null}, "rev-vdW-DF2 against r²SCAN+rVV10": {"on_each_member's_sign": {"agree": 2, "disagree": 0}, "on_each_pair's_order": {"agree": 0, "disagree": 0, "too_close_to_tell": 1}, "mean_difference": -0.05, "mean_absolute_difference_as_percent_of_the_mean_size": 8.8, "mean_absolute_difference_in_changes_between_members_as_percent_of_their_mean_size": null}, "RPBE against r²SCAN+rVV10": {"on_each_member's_sign": {"agree": 2, "disagree": 0}, "on_each_pair's_order": {"agree": 0, "disagree": 0, "too_close_to_tell": 1}, "mean_difference": 0.185, "mean_absolute_difference_as_percent_of_the_mean_size": 32.7, "mean_absolute_difference_in_changes_between_members_as_percent_of_their_mean_size": null}}}]}